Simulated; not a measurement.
{"formula": "Pb2ZrTiO6", "space_group": "R3m", "property": "a dopant's or impurity's charge states, levels and formation energy", "of": {"defect": "interstitial Na"}, "series": ["Guests between the atoms in Pb2ZrTiO6 (R3m)", "Na between the atoms in different crystals"], "results": {"r²SCAN": {"method": {"name": "r²SCAN supercell at one k-point, searched from several starting structures in PBEsol, corrected for its size, and set against HSE06's band edges, with the energies of the states that are stable or nearly so from a larger supercell of 130 atoms", "program": "VASP 6.6.1 for the supercells and the alignment of the band edges, and our DFT code for the host's permittivities, gap in HSE06 and competing phases, with our own scripts for the search, the relaxations and the size correction", "known_error": "As it's run here, against 10 measured levels of interstitials (all in Si or Ge), this method was 0.08 eV off on average, or 7% of the gap (18% at worst), where guessing mid-gap is 27% off. Any that it didn't find in the gap (2) count as at its edge. That passed our mark. The tests of the method as it's run here weren't blind: the calculation, and our rules for which values count, were refined after results on those cases had been seen, though nothing was fitted to them. Formation energies were checked only for 8 interstitial 3d metals in Si, and were 0.43 eV (16%) from measured ones on average, and mostly too low.", "formation_energies": "They are VASP's, all raised by 0.01 eV, which is our DFT code's difference from it on single points at a charge of +1, each with its own elements. That is because VASP's PAW files here are lighter."}, "values": {"host_band_gap_in_HSE06_eV": 3.88, "stable_charges": [1, 0], "further_charges_may_be_stable": true, "transition_levels": [{"charges": "+1/0", "rests_on": "the carrier's orbital in the distorted cell without it, which avoids self-interaction", "above_valence_band_eV": 3.29, "below_conduction_band_eV": 0.59, "kind": "electron localised at the defect"}], "formation_energy_with_fermi_level_at_valence_band_top_eV": {"+1": 0.07, "0": 3.36}, "formation_energy_with_fermi_level_in_mid_gap_eV": 2.01, "growth_for_these_energies": {"favours_the_defect": "most", "chemical_potentials_from_elements_at_0_K_eV": {"Na": -1.66}, "in_equilibrium_with": ["the phases into which the crystal would decompose, in its place", "elemental Pb", "solid PbO from the Materials Project", "solid PbTiO₃ from the Materials Project", "solid Na₈Ti₅O₁₄ from the Materials Project"]}, "unpaired_electrons": {"+1": 0, "0": 1}, "capture_of_a_carrier": {"charge_before": 0, "captures": "hole", "zero_phonon_line_eV": 3.29, "relaxation_energy_eV": 0.71, "mean_phonon_energy_meV": 79, "huang_rhys_factor": null, "classical_barrier_to_nonradiative_capture_eV": 2.33, "emission_peak_if_radiative_eV": 2.58, "emission_width_at_300_K_eV": 0.59}}, "bader_charges": {"method": "Bader's partition of r²SCAN's density in our DFT code, on VASP's structures and spins, in units of e. They are usually much smaller than formal charges.", "by_the_cell's_charge": {"+1": {"guest": 0.82, "nearest_neighbours": [{"element": "O", "count": 4, "mean_charge": -1.32, "in_the_perfect_crystal": -1.3}]}}}, "second_code": {"method": "Our DFT code repeated the stable states in r²SCAN as single points on VASP's structures and spins, with its own PAW files and its own energies of the elements. It then searched each for a lower electronic state, with the spin free and the atoms held. The structures, the band edges, any change in a larger supercell and any hydrogen-like estimate are taken from the first calculation, so those aren't checked. For a localised carrier only the closed shell at its structure was repeated, since its energy is taken from that.", "levels_above_valence_band": {"(+1/0)": {"VASP_eV": 3.29, "dft_eV": 3.3, "difference_as_percent_of_the_gap": 0.3}}, "formation_energy_from_the_elements_in_mid_gap": {"VASP_eV": 0.34, "dft_eV": 0.35}, "search_by_charge": {"+1": "It found no state more than 0.05 eV lower."}}}, "HSE06": {"method": {"name": "HSE06 supercell at one k-point, with the atoms relaxed from where r²SCAN left them after a search in PBEsol, and corrected for its size, with r²SCAN's changes of energy in a larger supercell of 130 atoms", "program": "Our DFT code, after the semilocal runs in VASP 6.6.1, with our own scripts for the search, the relaxations and the size correction", "known_error": "As it's run here, against 9 measured levels of interstitials (all in Si or Ge), this method was 0.13 eV off on average, or 12% of the gap (28% at worst), where guessing mid-gap is 26% off. Any that it didn't find in the gap (2) count as at its edge. That missed our pass mark, since it lacked over a fifth of the levels. It gave no value for 1 more. The tests of the method as it's run here weren't blind: the calculation, and our rules for which values count, were refined after results on those cases had been seen, though nothing was fitted to them."}, "values": {"host_band_gap_eV": 3.92, "stable_charges": [1, 0], "further_charges_may_be_stable": true, "transition_levels": [{"charges": "+1/0", "above_valence_band_eV": 3.12, "below_conduction_band_eV": 0.8}], "capture_of_a_carrier": {"charge_before": 0, "captures": "hole", "zero_phonon_line_eV": 3.12, "relaxation_energy_eV": 0.92, "mean_phonon_energy_meV": 78, "huang_rhys_factor": null, "classical_barrier_to_nonradiative_capture_eV": 1.31, "emission_peak_if_radiative_eV": 2.2, "emission_width_at_300_K_eV": 0.66}}}, "DD-RSH-CAM": {"method": {"name": "DD-RSH-CAM supercell at one k-point, with the atoms relaxed from where r²SCAN left them after a search in PBEsol, and corrected for its size, with r²SCAN's changes of energy in a larger supercell of 130 atoms", "program": "Our DFT code, after the semilocal runs in VASP 6.6.1, with our own scripts for the search, the relaxations and the size correction", "known_error": "As it's run here, against 9 measured levels of interstitials (all in Si or Ge), this method was 0.23 eV off on average, or 20% of the gap (54% at worst), and mostly too high, where guessing mid-gap is 26% off. Any that it didn't find in the gap (2) count as at its edge. That missed our pass mark, since it lacked over a fifth of the levels. It gave no value for 1 more. The tests of the method as it's run here weren't blind: the calculation, and our rules for which values count, were refined after results on those cases had been seen, though nothing was fitted to them."}, "values": {"host_band_gap_eV": 4.42, "stable_charges": [1, 0], "further_charges_may_be_stable": true, "transition_levels": [{"charges": "+1/0", "above_valence_band_eV": 3.14, "below_conduction_band_eV": 1.27}]}}}, "formation_energy_from_the_elements_in_mid_gap": {"about": "The guest comes from its element at 0 K, and any atom that it replaces returns to its own, so no compound limits their chemical potentials. The Fermi level is in the middle of HSE06's gap, and each method has its own lowest charge there. The elements have r²SCAN's structures and magnetic orders in each method, but for weak moments and moves worth under 0.05 eV, and any change that r²SCAN found in a larger supercell is added in each. Unless it's noted otherwise, the r²SCAN and rev-vdW-DF2 values are VASP's, shifted by our DFT code's difference from it on single points in r²SCAN. The HSE06 value comes from the same code and supercells as its levels, with no dispersion forces. The rev-vdW-DF2 value comes from single points in VASP on r²SCAN's structures and spins, at each charge within 0.5 eV of the lowest in r²SCAN. HSE06's and rev-vdW-DF2's formation energies haven't been checked against measurements.", "r²SCAN": {"program": "VASP, shifted towards our DFT code", "charge": 1, "energy_eV": 0.35}, "HSE06": {"program": "our DFT code", "charge": 1, "energy_eV": 0.53, "by_charge_with_fermi_level_at_valence_band_top_eV": {"+1": -1.43, "0": 1.69}}, "rev-vdW-DF2": {"program": "VASP, shifted towards our DFT code", "charge": 1, "energy_eV": 0.59}, "agreement": {"on_the_sign": "they agree", "spread_eV": 0.24, "spread_as_percent_of_the_mean_size": 49}}, "explaining_quantities": {"about": "These are for the first supercell, and the charges that came out stable, except those whose energy is only an estimate. Each functional relaxes from the last one's structure, and stops once it's predicted to gain under 8 meV more (16 in r²SCAN, after its first step), so distances may be a few hundredths of an Å off its own minimum, or still the last one's. One k-point can split bonds that should be equal, by as much as 6% for a soft centre in a narrow gap, and so a splitting of that size doesn't show a real distortion. A guest's move off its site may be false too. Orbitals are Kohn–Sham ones at the supercell's one k-point, which misses the band edges, and count from that functional's own valence-band top with no correction for the cell's charge, so they aren't transition levels. The nearest atoms needn't all be bonded.", "host_band_edges_on_r²SCAN's_structure_with_the_mean_potentials_aligned": {"r²SCAN": {"valence_band_top_eV": 0.0, "conduction_band_bottom_eV": 2.99}, "HSE06": {"valence_band_top_eV": -0.43, "conduction_band_bottom_eV": 3.45}}, "host_static_permittivity_in_r²SCAN_principal_values": [30.0, 177.4, 177.4], "r²SCAN": {"moments_and_shares": "within VASP's atomic spheres", "by_charge": {"+1": {"nearest_atoms_Å": {"O": [2.14, 2.16, 2.18, 2.19]}, "largest_move_of_a_host_atom_Å": 0.9, "the_cell's_moment_μB": 0, "highest_filled_orbital": {"eV": -0.17, "percent_on_the_guest": 0}, "lowest_empty_orbital": {"eV": 3.08, "percent_on_the_guest": 0}}, "0": {"nearest_atoms_Å": {"O": [2.16, 2.17, 2.19, 2.2], "Pb": [2.69, 2.69]}, "largest_move_of_a_host_atom_Å": 0.9, "percent_of_the_trapped_carrier_on_the_guest": 0}}}, "HSE06": {"moments_and_shares": "Hirshfeld's and Voronoi's, in our DFT code", "by_charge": {"+1": {"nearest_atoms_Å": {"O": [2.14, 2.16, 2.18, 2.18]}, "largest_move_of_a_host_atom_Å": 0.95, "the_cell's_moment_μB": 0, "highest_filled_orbital": {"eV": -0.17, "percent_on_the_guest": 1}, "lowest_empty_orbital": {"eV": 4.01, "percent_on_the_guest": 0}}, "0": {"nearest_atoms_Å": {"O": [2.16, 2.17, 2.2, 2.21], "Pb": [2.69]}, "largest_move_of_a_host_atom_Å": 0.93, "the_cell's_moment_μB": 1, "moment_on_the_guest_μB": 0.01, "highest_filled_orbital": {"eV": 2.39, "percent_on_the_guest": 1}, "lowest_empty_orbital": {"eV": 4.08, "percent_on_the_guest": 0}}}}, "DD-RSH-CAM": {"moments_and_shares": "Hirshfeld's and Voronoi's, in our DFT code", "by_charge": {"+1": {"nearest_atoms_Å": {"O": [2.13, 2.15, 2.17, 2.17]}, "largest_move_of_a_host_atom_Å": 0.97, "the_cell's_moment_μB": 0, "highest_filled_orbital": {"eV": -0.16, "percent_on_the_guest": 1}, "lowest_empty_orbital": {"eV": 4.66, "percent_on_the_guest": 0}}, "0": {"nearest_atoms_Å": {"O": [2.15, 2.17, 2.19, 2.19]}, "largest_move_of_a_host_atom_Å": 0.97, "the_cell's_moment_μB": 1, "moment_on_the_guest_μB": 0.01, "highest_filled_orbital": {"eV": 1.66, "percent_on_the_guest": 1}, "lowest_empty_orbital": {"eV": 4.74, "percent_on_the_guest": 0}}}}}, "structure": {"host": {"relaxed_in": "r²SCAN", "relaxed_by": "our DFT code", "cell": {"a": 5.734, "c": 14.243}, "sites": [["Pb", "3a", 0, 0, 0], ["Pb", "3a", 0, 0, 0.4975], ["Zr", "3a", 0, 0, 0.7297], ["Ti", "3a", 0, 0, 0.2297], ["O", "9b", 0.1667, 0.8333, 0.2936], ["O", "9b", 0.1768, 0.8232, 0.7988]], "starting_structure": "a calculated one from the Materials Project"}, "defect_in_r²SCAN": {"supercell_vectors_Å": [[5.734, -6.621, -4.748], [-2.867, 8.276, -4.748], [5.734, 6.621, 4.748]], "the_16_nearest_atoms_from_the_guest_by_charge_Å": {"+1": [["O", 0.08, 1.73, 1.26], ["O", 1.55, -0.87, 1.23], ["O", -0.04, -1.7, -1.35], ["O", -1.51, 0.82, -1.35], ["Pb", -1.93, -1.05, 1.53], ["Pb", 1.88, 1.14, -1.54], ["Ti", -1.42, -0.81, -2.38], ["Zr", 1.42, -2.52, 0.05], ["Zr", -1.38, 2.59, 0.08], ["Ti", 1.41, 0.93, 2.41], ["O", 2.89, 1.56, 1.17], ["O", -2.92, 1.61, 1.07], ["O", 0.1, -0.02, 3.51], ["O", -0.1, -3.41, 1.13], ["O", -2.87, -1.69, -1.35], ["O", -0.06, 3.34, -1.36]], "0": [["O", 0.0, 1.79, 1.21], ["O", 1.54, -0.95, 1.2], ["O", -1.5, 0.8, -1.38], ["O", -0.05, -1.71, -1.38], ["Pb", -1.94, -1.11, 1.48], ["Pb", 1.87, 1.11, -1.58], ["Ti", 1.4, 0.84, 2.35], ["Ti", -1.45, -0.84, -2.39], ["Zr", 1.42, -2.56, -0.01], ["Zr", -1.41, 2.57, 0.03], ["O", 2.87, 1.54, 1.09], ["O", 0.1, -0.07, 3.51], ["O", -2.96, 1.6, 1.04], ["O", -2.87, -1.66, -1.36], ["O", -0.07, 3.33, -1.4], ["O", -0.1, -3.46, 1.09]]}}}, "notes": {"on all the methods": ["Charges from +1 to −1 were calculated, in a supercell of 60 atoms whose images lie 10.0 Å apart. There, at one mean-value k-point, away from Γ, VASP relaxed 35 defect structures with PBEsol, and then, with r²SCAN, the best at each charge that the defect held. A relaxation stops, often at its first step in the second functional, once it is predicted to gain under 4 meV more in the first or 8 meV in the second (16 after its first step), and that gain is counted. One that runs out of steps may have up to 50 meV left. The size correction (after Kumagai and Oba) uses a static permittivity of 30 to 177 by axis. Of the structures in PBEsol, 12 began from random places, at a charge of +1. Where PBEsol left other forms near the best there, the lowest few were relaxed in r²SCAN too. That stage found no clearly lower state that is counted. Since the first supercell's size can decide between close structures, one more of them, at a charge of +1, was relaxed in r²SCAN in a larger one too. No clearly lower state came of that.", "Only its likeliest places and some random ones were calculated, so a lower one may have been missed.", "A guest that takes a host atom's site, and leaves that atom between the others, can count as this defect too, but the search often misses such forms. The values aren't compared with those of the two as separate defects, which may cost less.", "Only the nearest neighbours are listed, so longer bonds may be left out.", "Every value leaves out spin–orbit coupling, which in r²SCAN narrows the host's gap by 0.03 eV (1%).", "The host was relaxed with its symmetry kept. On a coarser k-mesh that both codes took, VASP's gap with the supercell's PAW files differs from our DFT code's in HSE06 by −0.056 eV (−1.4%), and in DD-RSH-CAM by +0.013 eV (+0.3%). The conduction-band bottom is set by our DFT code's gap, so depths below it from VASP's cells would change by as much against VASP's own.", "DD-RSH-CAM's share of exact exchange comes from the electronic permittivity in r²SCAN, and wasn't made self-consistent. Fitted to the screening in the random-phase approximation on r²SCAN's bands, its inverse range is 1.40 Å⁻¹.", "The search can still miss a lower structure. In 91 settled defects of a random sample, twelve further random starting structures at each charge that they held lowered the least energy at some Fermi level by over 0.1 eV in 11, in r²SCAN's first supercell. The median of those falls was 0.4 eV (17% of the gap), and the largest 1.9 eV. Counting unstable charges too, 27 of 424 states fell by over 0.1 eV. This record's values include no such further random structures.", "To scale any error here, 0.1 eV is 2.6% of this crystal's gap in HSE06. The tests and other runs of ours that the methods' notes cite mostly used earlier builds of the programs."], "on r²SCAN": ["Aligned by the mean electrostatic potential, HSE06's valence-band top lies 0.43 eV below r²SCAN's, and its conduction-band bottom 0.46 eV above r²SCAN's, whose gap is 2.99 eV with the supercell's settings. Unless it is said below, a deep level stays put while those edges move, so its depth changes by that edge's shift.", "With r²SCAN, VASP also relaxed the states that are stable or nearly so in a larger supercell, of 130 atoms whose images lie 12.8 Å apart, and corrected them likewise. That changed their energies by +0.16 eV at +1 and 0.00 eV at 0 with the electron trapped. The results include those changes, while the structures are the first cell's. Any other charge takes the change of the nearest one that was repeated without a trapped carrier. Counting from the valence-band top, the first cell alone gave (+1/0) at 3.45 eV. A still larger cell might move (+1/0) and the formation energy by up to as much again, either way.", "At the level (+1/0) the electron is localised on a single Ti (one with 6 O neighbours). Its energy is taken from the orbital that it fills, in the distorted cell with that orbital empty, since r²SCAN would spread it out, and moves with the conduction-band bottom from r²SCAN to HSE06. It isn't known whether the defect can turn negative, since no starting structure put a second electron into the first one's distortion.", "At a charge of +1, it has 4 O at 2.14 to 2.19 Å, and one Pb atom has moved 0.9 Å away from it. At a charge of 0 the defect has the localised electron. 82% of its orbital is on one Ti. The Ti's 6 bonds to O, of 1.86 to 2.16 Å, change by between −0.03 and +0.14 Å. Farther out, one Pb at 3.50 Å moves most, by 0.22 Å.", "These energies put the crystal 31 meV per atom above its competing phases of other formulas, so it is taken as level with them, which narrows the chemical potentials' range or fixes them. From its element at 0 K, whatever else that would form, it costs 1.66 eV less.", "At a charge of 0 the defect can capture a hole from the valence-band top, which frees 3.29 eV. The atoms then move, by 4.1 amu^½ Å in mass-weighted distance, and give 0.71 eV to phonons, so the emission peaks at 2.58 eV. That relaxation includes its change of −0.02 eV from the first supercell to the larger one in r²SCAN, since that cell changed the two charges' energies unequally. Of the first supercell's 0.73 eV, 0.28 eV is the correction for the cell's size, mostly for the ions' polarisation beyond it. The motion and its forces are only those within the cell. By the forces that set off that motion, the phonons' mean energy is 79 meV. That makes the band 0.56 eV wide at half its height in the cold, and 0.59 eV at 300 K. The two states' parabolas cross 2.3 eV up, which is the classical barrier to capture without light. Any error in HSE06's gap passes into these energies. Stiff modes rule the phonons' mean energy, and far softer ones the atoms' motion, so that Huang–Rhys factor can't be trusted. In our tests of an earlier version of this method in GaN, emission peaks were 0.15 to 0.9 eV too low, or 4 to 26% of its gap.", "By this method an electron also traps itself in the perfect crystal, by 0.39 eV, so no more than the rest of its depth binds it to the defect.", "O₂ is taken as no richer than at 1000 K and 1 bar, and all else is at 0 K.", "In such a compound of Pb and Ti, HSE06's gap may be too wide as well as too narrow, and the levels' depths err with it. The edges' error also passes into the formation energies of charged states, and of those with a shallow or localised carrier.", "The chemical potentials rest on energies at 0 K in r²SCAN, by our DFT code, of the elements, the host and any competing phases, each relaxed within its symmetry and searched for lower magnetic states in small cells. Those phases were picked from lists of known and predicted crystals by earlier calculations and learned potentials' estimates, so one may have been missed. Unmeasured cells that seem to be only the host with a little of the guest weren't counted."], "on HSE06": ["Our DFT code then relaxed the perfect cell and two of the defect's structures in HSE06, on the same lattice. The perfect cell's atoms moved by up to 0.04 Å, which gained 0.07 eV, and the defect's structures were given the same moves beforehand. The valence-band top and the gap of 3.92 eV are HSE06's by our DFT code for the crystal's own cell, whose atoms were relaxed likewise, but on a k-mesh and with its symmetry kept. That widened the gap by 0.04 eV.", "At each structure's end our DFT code searched for a lower electronic state, with the net spin free. The atoms were held in that search, so it can miss a state that is lower only once they have moved. For the states that count it found none more than 0.03 eV lower.", "With r²SCAN, VASP also relaxed the states that are stable or nearly so in a larger supercell, of 130 atoms whose images lie 12.8 Å apart, and corrected them likewise. That changed their energies by +0.16 eV at +1 and 0.00 eV at 0. HSE06 wasn't run in that cell, and its energies at those charges are given the same changes. A still larger cell might move a level by up to as much again, either way. Any other charge takes the change of the nearest one that was repeated without a trapped carrier. Where its own electron is spread and not trapped, that state takes the change of the one without it.", "As the Fermi level rises through the gap, the defect's charge goes from +1 to 0. (+1/0) lies 3.12 eV above the valence-band top and 0.80 eV below the conduction-band bottom. No negative state was found to be stable in the gap (but no starting structure put a second electron into the first one's distortion).", "Counting from the valence-band top, the study from r²SCAN's energies, in HSE06's gap of 3.88 eV on r²SCAN's structure, has (+1/0) at 3.29 eV. That study's energy at a charge of 0 isn't plain r²SCAN's, whose self-interaction tends to spread a carrier. The trapped electron's energy is taken from its orbital, as calculated in the same structure without that carrier.", "At a charge of +1, it has 4 O at 2.14 to 2.18 Å, and one Pb atom has moved 0.9 Å away from it. At a charge of 0, with one unpaired electron and 82% of the atoms' spin on one Ti, it has 4 O at 2.16 to 2.21 Å, and one Pb atom has moved 0.9 Å away from it.", "The defect's own relaxation in HSE06 gained 0.05 eV at +1 and 0.06 eV at 0. With self-interaction taken out, the study in r²SCAN traps an electron 0.59 eV from the conduction-band bottom, at a charge of 0. Methods can differ by half an eV or more on such a carrier, even on one structure.", "At a charge of 0 the defect can capture a hole from the valence-band top, which frees 3.12 eV. The atoms then move, by 4.3 amu^½ Å in mass-weighted distance, and give 0.92 eV to phonons, so the emission peaks at 2.20 eV. Of that relaxation, 0.29 eV is the correction for the cell's size, mostly for the ions' polarisation beyond it. The motion and its forces are only those within the cell. By the forces that set off that motion, the phonons' mean energy is 78 meV. That makes the band 0.63 eV wide at half its height in the cold, and 0.66 eV at 300 K. The two states' parabolas cross 1.3 eV up, which is the classical barrier to capture without light. Any error in HSE06's gap passes into these energies. Stiff modes rule the phonons' mean energy, and far softer ones the atoms' motion, so that Huang–Rhys factor can't be trusted. This hybrid's light, as it's calculated here, wasn't checked against measurement.", "In such a compound of Pb and Ti, HSE06's gap may be too wide as well as too narrow, and the levels' depths err with it."], "on DD-RSH-CAM": ["Our DFT code then relaxed the perfect cell and two of the defect's structures in DD-RSH-CAM, on the same lattice. The perfect cell's atoms moved by up to 0.06 Å, which gained 0.17 eV, and the defect's structures were given the same moves beforehand. The valence-band top and the gap of 4.42 eV are DD-RSH-CAM's by our DFT code for the crystal's own cell, whose atoms were relaxed likewise, but on a k-mesh and with its symmetry kept. That widened the gap by 0.05 eV. DD-RSH-CAM's share of exact exchange falls from 100% at short range to 16% at long range, which is the inverse of the crystal's electronic permittivity, and is half way between at 0.3 Å. Where a band edge is made of d levels whose shell isn't full, DD-RSH-CAM's gap can be far too wide: by 1 to 3 eV in the monoxides from MnO to NiO (Liu et al., 2020, J. Phys.: Condens. Matter 32, 015502). In our tests it is 0.7 eV too wide in TiO₂, whose shell is empty, and in LiCoO₂, whose cobalt has no moment, it is 6.5 eV where HSE06 gives 4.2.", "At each structure's end our DFT code searched for a lower electronic state, with the net spin free. The atoms were held in that search, so it can miss a state that is lower only once they have moved. For the states that count it found none more than 0.03 eV lower.", "With r²SCAN, VASP also relaxed the states that are stable or nearly so in a larger supercell, of 130 atoms whose images lie 12.8 Å apart, and corrected them likewise. That changed their energies by +0.16 eV at +1 and 0.00 eV at 0. DD-RSH-CAM wasn't run in that cell, and its energies at those charges are given the same changes. A still larger cell might move a level by up to as much again, either way. Any other charge takes the change of the nearest one that was repeated without a trapped carrier. Where its own electron is spread and not trapped, that state takes the change of the one without it.", "No negative state was found to be stable in the gap (but no starting structure put a second electron into the first one's distortion).", "Counting from the valence-band top, the study from r²SCAN's energies, in HSE06's gap of 3.9 eV, has (+1/0) at 3.29 eV. That puts (+1/0) 0.59 eV below HSE06's conduction-band bottom. That study's energy at a charge of 0 isn't plain r²SCAN's, whose self-interaction tends to spread a carrier. The trapped electron's energy is taken from its orbital, as calculated in the same structure without that carrier.", "At a charge of +1, it has 4 O at 2.13 to 2.17 Å, and one Pb atom has moved 1.0 Å away from it. At a charge of 0, with one unpaired electron and 84% of the atoms' spin on one Ti, it has 4 O at 2.15 to 2.19 Å, and one Pb atom has moved 1.0 Å away from it.", "The defect's own relaxation in DD-RSH-CAM gained 0.10 eV at +1 and 0.14 eV at 0. With self-interaction taken out, the study in r²SCAN traps an electron 0.59 eV from the conduction-band bottom, at a charge of 0. Methods can differ by half an eV or more on such a carrier, even on one structure.", "Of that relaxation, 0.29 eV is the correction for the cell's size, mostly for the ions' polarisation beyond it. The motion and its forces are only those within the cell. By the forces that set off that motion, the phonons' mean energy is 80 meV. That makes the band 0.68 eV wide at half its height in the cold, and 0.71 eV at 300 K. The two states' parabolas cross 1.1 eV up, which is the classical barrier to capture without light. Any error in DD-RSH-CAM's gap passes into these energies. Stiff modes rule the phonons' mean energy, and far softer ones the atoms' motion, so that Huang–Rhys factor can't be trusted. This hybrid's light, as it's calculated here, wasn't checked against measurement."]}, "run_times": ["HSE06 single point, with a search for lower states, in our DFT code, 2 runs (60 to 61 atoms): 126 to 533 s each on 8 vCPUs (AMD EPYC, Intel Xeon).", "HSE06 relaxation, with a search for lower states, in our DFT code, 3 runs (60 to 61 atoms): 265 to 1,136 s each on 8 vCPUs (AMD EPYC, Intel Xeon).", "HSE06 band edges of the host in our DFT code (10 atoms): 26 s on 16 vCPUs (AMD EPYC).", "HSE06 relaxation of the host's own cell in our DFT code (10 atoms): 149 s on 8 vCPUs (Intel Xeon).", "HSE06 band edges of the host in our DFT code (10 atoms): 80 s on 8 vCPUs (Intel Xeon).", "DD-RSH-CAM single point, with a search for lower states, in our DFT code, 2 runs (60 to 61 atoms): 130 to 486 s each on 8 vCPUs (AMD EPYC).", "DD-RSH-CAM relaxation, with a search for lower states, in our DFT code, 3 runs (60 to 61 atoms): 654 to 2,248 s each on 8 vCPUs (AMD EPYC, Intel Xeon).", "DD-RSH-CAM band edges of the host in our DFT code (10 atoms): 46 s on 16 vCPUs (AMD EPYC).", "DD-RSH-CAM relaxation of the host's own cell in our DFT code (10 atoms): 126 s on 8 vCPUs (AMD EPYC).", "DD-RSH-CAM band edges of the host in our DFT code (10 atoms): 94 s on 8 vCPUs (AMD EPYC).", "HSE06 single point of a reference in our DFT code (1 atoms): 18 s on 8 vCPUs (AMD EPYC).", "r²SCAN single point, with a search for lower states, in our DFT code, 3 runs (60 to 61 atoms): 32 to 44 s each on 8 vCPUs (AMD EPYC).", "r²SCAN single point of a reference in our DFT code (1 atoms): 4 s on 8 vCPUs (AMD EPYC)."]}